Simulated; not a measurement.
{"formula": "LiCe2TiO6", "space_group": "P2_1/c", "property": "electric field gradients and quadrupole couplings", "method": {"name": "r²SCAN+U (U = 1 eV on Ce and 1.4 eV on Ti)", "program": "dft", "known_error": "In our tests on 74 crystals, none a known magnet or with a U, 83 quadrupole couplings lay typically 10% from the measured ones, but small ones can be far off, and in four salts with nearly degenerate d orbitals Fe's Mössbauer splittings were mostly 1.6 to 3 times too large."}, "notes": ["The gradients are for atoms at rest. Vzz is the tensor's principal value of largest size. A coupling is the size of eQVzz/h, for the isotope's tabulated quadrupole moment Q (Stone, IAEA, INDC(NDS)-0833, 2021). A site's number counts its element's sites in the structure's order.", "Spin–orbit coupling is left out, which can move the gradients at and beside Ce. In our tests it moved some heavy elements' by next to nothing, and Bi's in Bi₂Se₃ by over half.", "The remaining notes are on the crystal's structure and ground state.", "In our tests on UO₂, CeO₂ and CeF₃, the gap in r²SCAN+U was about 1 to 3 eV too narrow (against the measured gaps in Chen and Kaltsoyannis, J. Phys. Chem. C 126, 11426, 2022; Lukens et al., Chemical Science, 2023; and Itoh et al., Journal of Luminescence, 2009).", "r²SCAN+U can choose the wrong magnetic order, or give one to a crystal that really has none."], "caution": "Some of these results are doubtful; see the notes after them.", "values": {"sites": {"Li": {"Vzz_1e21_V_per_m2": -0.061, "asymmetry": 0.24, "isotope": "7Li", "quadrupole_coupling_size_MHz": 0.059, "highest_NQR_line_MHz": 0.03}, "Ce": {"Vzz_1e21_V_per_m2": null}, "Ti": {"Vzz_1e21_V_per_m2": 1.58, "asymmetry": 0.96, "isotope": "49Ti", "quadrupole_coupling_size_MHz": 9.46, "highest_NQR_line_MHz": 1.83}, "O1": {"Vzz_1e21_V_per_m2": 1.94, "asymmetry": 0.42, "isotope": "17O", "quadrupole_coupling_size_MHz": 1.2, "highest_NQR_line_MHz": 0.348}, "O2": {"Vzz_1e21_V_per_m2": -2.22, "asymmetry": 0.63, "isotope": "17O", "quadrupole_coupling_size_MHz": 1.37, "highest_NQR_line_MHz": 0.386}, "O3": {"Vzz_1e21_V_per_m2": -0.8, "asymmetry": 0.72, "isotope": "17O", "quadrupole_coupling_size_MHz": 0.494, "highest_NQR_line_MHz": 0.137}}}, "structure": {"cell": {"a": 5.404, "b": 5.686, "c": 9.36, "beta": 124.59}, "sites": [["Li", "2a", 0, 0, 0], ["Ce", "4e", 0.2316, 0.0648, 0.7483], ["Ti", "2d", 0.5, 0, 0.5], ["O", "4e", 0.1519, 0.1821, 0.4467], ["O", "4e", 0.2601, 0.7086, 0.4396], ["O", "4e", 0.3696, 0.04, 0.2592]], "relaxed_in": "r²SCAN+U (U = 1 eV on Ce and 1.4 eV on Ti)", "starting_structure": "a calculated one from the Alexandria database"}, "ground_state": {"method": "r²SCAN+U", "program": "dft", "energy_above_hull_meV_per_atom": 46, "magnetic_order": "antiferromagnetic", "kind_of_order_is_decided_in_this_method": false}, "notes_on_the_results": {"notes": ["In 10²¹ V/m², Vzz comes out as −13.7 (asymmetry 0.21) at Ce. That isn't given as a value, since the f shell may be partly filled, and this calculation can't be relied on for which of its orbitals are filled.", "The gradients are those of the magnetic state, whose order, uneven filling of the orbitals or slight distortion can give a site a gradient or an asymmetry that the structure's symmetry forbids. Where it makes a site's atoms differ, the largest is given. Vzz runs from ±1.25 to 1.58 at Ti, from −13.7 to −9.5 at Ce, from −2.22 to −2.14 at O2 and from −0.80 to −0.70 at O3. An NQR line leaves out the hyperfine field of that order, which would split it.", "Where the asymmetry is near 1, Vzz's sign and axis say little.", "The remaining notes are on the crystal's structure and ground state.", "The magnetic order is undecided, since the lowest states are too close to rank with confidence.", "The electrons with a U may settle in several states, and this is the lowest that a search found in this cell."]}, "run_times": {"this_property": ["r²SCAN+U single point with electric field gradients, 2 runs (40 atoms, spin-polarised): 15 min (126 k-points) and 70 min (224 k-points) on 16 vCPUs (Intel Xeon)."]}}